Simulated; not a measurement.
{"material": "amorphous BScO₃ on 4H-SiC", "family": "amorphous insulators on GaN and silicon carbide", "design": {"channel": "4H-SiC", "host": "Sc", "guest": "B", "share": 0.5, "nitrogen": 0}, "what": "one periodic stack of amorphous BScO₃ and 4H-SiC(0001), with two interfaces", "formula": "Sc22B22C120H24O78Si120", "method": "Quenched from the melt with the learned potential PET-MAD, and partly relaxed in r²SCAN with the channel's inner planes held. The barriers use this stack's line-up, HSE06 edges for the channel, and dielectric-dependent PBE0 edges for the vibrating glass. The channel is two mirrored halves, whose backs are capped with hydrogen and face each other across a gap.", "check_against_measurements": {"summary": "Barriers for holes were compared with 18 photoemission values from three groups, mostly of simple oxides on GaN. A change of insulator within one group's values was 0.63 eV off, against 1.03 eV for predicting no change, but among the metal oxides alone it was hardly better than predicting no change. Barriers for electrons failed the same check (1.6 eV off, no better than no change), and oxynitrides, the interface's own dipole and the other properties are unchecked.", "properties": {"barrier for holes": {"bar": "missed, with an error in a change of 0.63 eV, where 0.5 was allowed and predicting no change gives 1.03", "least_change_taken_as_resolved": "0.65 eV"}}, "failed": {"barrier for electrons": "an error in a change of 1.63 eV, against a bar of 0.50 and 1.60 for predicting no change"}}, "known_limit": "Against 12 measured cases on GaN and SiC, ten of this method's conduction edges were within about 0.8 eV, as often high as low. MgO's was about 3 eV too low, and that of an oxide of Al and Ti 1.5 eV too high. So a change in the barrier for electrons between insulators was no better than predicting none.", "caveats": ["By our own rule, a cell is partly crystallised if its cations' strongest Bragg peak is over half a perfect crystal's. Glassy ones have 0.15 to 0.4 of it, and some lie between.", "The hybrid's gaps of these glasses can miss those of real films by about 2 eV either way. Silica's is 9.9 eV against a measured 8.9 (Afanas'ev and Stesmans, 2000), and MgO's barriers on GaN are 2.3 eV for holes and 0.1 for electrons, against a measured 1.2 and 2.8 (Supardan and colleagues, 2019)."], "quench_ps": 13.8, "partly_crystallised": false, "strongest_bragg_peak_of_the_cations": 0.241, "barriers_ev": {"electrons": 1.377, "holes": 2.976}, "r2scan_gap_at_one_k_point_ev": 2.585, "largest_force_left_ev_angstrom": 0.063, "structure_from_learned_potential": {"lattice_angstrom": [[9.228, 5.328, 0.0], [-9.228, 5.328, 0.0], [0.0, 0.0, 45.88]], "sites_fractional": [["Si", 0.9958, 0.4975, 0.5971], ["Si", 0.1655, 0.8388, 0.5983], ["Si", 0.9992, 0.0111, 0.5981], ["Si", 0.1696, 0.3414, 0.5974], ["Si", 0.3313, 0.6717, 0.5974], ["Si", 0.3363, 0.1722, 0.5988], ["Si", 0.5003, 0.4999, 0.598], ["Si", 0.6638, 0.8341, 0.5972], ["Si", 0.4985, 0.0036, 0.5961], ["Si", 0.6659, 0.3335, 0.5984], ["Si", 0.8337, 0.6706, 0.5965], ["Si", 0.8332, 0.1668, 0.594], ["C", 0.1628, 0.6691, 0.5844], ["C", 0.3307, 0.0025, 0.5837], ["C", 0.1683, 0.1718, 0.5843], ["C", 0.3365, 0.5065, 0.5836], ["C", 0.4993, 0.8357, 0.5833], ["C", 0.502, 0.3359, 0.5836], ["C", 0.6658, 0.6686, 0.5841], ["C", 0.8303, 0.9987, 0.5827], ["C", 0.6672, 0.1695, 0.583], ["C", 0.8316, 0.5019, 0.5838], ["C", 0.0001, 0.8409, 0.5848], ["C", 0.0001, 0.335, 0.5825], ["Si", 0.1659, 0.6672, 0.5428], ["Si", 0.3322, 0.0002, 0.5427], ["Si", 0.1672, 0.1675, 0.543], ["Si", 0.3341, 0.501, 0.5427], ["Si", 0.4999, 0.8333, 0.5424], ["Si", 0.5003, 0.3337, 0.5428], ["Si", 0.666, 0.6667, 0.5426], ["Si", 0.8327, 0.9991, 0.542], ["Si", 0.6665, 0.1675, 0.5421], ["Si", 0.8326, 0.4999, 0.5426], ["Si", 0.0005, 0.8353, 0.5429], ["Si", 0.0005, 0.334, 0.542], ["C", 0.1667, 0.5, 0.5288], ["C", 0.3333, 0.8333, 0.5288], ["C", 0.1667, 1.0, 0.5288], ["C", 0.3333, 0.3333, 0.5288], ["C", 0.5, 0.6667, 0.5288], ["C", 0.5, 0.1667, 0.5288], ["C", 0.6667, 0.5, 0.5288], ["C", 0.8333, 0.8333, 0.5288], ["C", 0.6667, 1.0, 0.5288], ["C", 0.8333, 0.3333, 0.5288], ["C", 0.0, 0.6667, 0.5288], ["C", 0.0, 0.1667, 0.5288], ["Si", 0.1667, 0.5, 0.4875], ["Si", 0.3333, 0.8333, 0.4875], ["Si", 0.1667, 1.0, 0.4875], ["Si", 0.3333, 0.3333, 0.4875], ["Si", 0.5, 0.6667, 0.4875], ["Si", 0.5, 0.1667, 0.4875], ["Si", 0.6667, 0.5, 0.4875], ["Si", 0.8333, 0.8333, 0.4875], ["Si", 0.6667, 1.0, 0.4875], ["Si", 0.8333, 0.3333, 0.4875], ["Si", 0.0, 0.6667, 0.4875], ["Si", 0.0, 0.1667, 0.4875], ["C", 0.1667, 0.6667, 0.4738], ["C", 0.3333, 0.0, 0.4738], ["C", 0.1667, 0.1667, 0.4738], ["C", 0.3333, 0.5, 0.4738], ["C", 0.5, 0.8333, 0.4738], ["C", 0.5, 0.3333, 0.4738], ["C", 0.6667, 0.6667, 0.4738], ["C", 0.8333, 0.0, 0.4738], ["C", 0.6667, 0.1667, 0.4738], ["C", 0.8333, 0.5, 0.4738], ["C", 0.0, 0.8333, 0.4738], ["C", 0.0, 0.3333, 0.4738], ["Si", 0.1667, 0.6667, 0.4327], ["Si", 0.3333, 0.0, 0.4327], ["Si", 0.1667, 0.1667, 0.4327], ["Si", 0.3333, 0.5, 0.4327], ["Si", 0.5, 0.8333, 0.4327], ["Si", 0.5, 0.3333, 0.4327], ["Si", 0.6667, 0.6667, 0.4327], ["Si", 0.8333, 0.0, 0.4327], ["Si", 0.6667, 0.1667, 0.4327], ["Si", 0.8333, 0.5, 0.4327], ["Si", 0.0, 0.8333, 0.4327], ["Si", 0.0, 0.3333, 0.4327], ["C", 1.0, 0.5, 0.4191], ["C", 0.1667, 0.8333, 0.4191], ["C", 0.0, 0.0, 0.4191], ["C", 0.1667, 0.3333, 0.4191], ["C", 0.3333, 0.6667, 0.4191], ["C", 0.3333, 0.1667, 0.4191], ["C", 0.5, 0.5, 0.4191], ["C", 0.6667, 0.8333, 0.4191], ["C", 0.5, 1.0, 0.4191], ["C", 0.6667, 0.3333, 0.4191], ["C", 0.8333, 0.6667, 0.4191], ["C", 0.8333, 0.1667, 0.4191], ["Si", 1.0, 0.5, 0.3778], ["Si", 0.1667, 0.8333, 0.3778], ["Si", 0.0, 0.0, 0.3778], ["Si", 0.1667, 0.3333, 0.3778], ["Si", 0.3333, 0.6667, 0.3778], ["Si", 0.3333, 0.1667, 0.3778], ["Si", 0.5, 0.5, 0.3778], ["Si", 0.6667, 0.8333, 0.3778], ["Si", 0.5, 1.0, 0.3778], ["Si", 0.6667, 0.3333, 0.3778], ["Si", 0.8333, 0.6667, 0.3778], ["Si", 0.8333, 0.1667, 0.3778], ["C", 0.1667, 0.6667, 0.364], ["C", 0.3333, 0.0, 0.364], ["C", 0.1667, 0.1667, 0.364], ["C", 0.3333, 0.5, 0.364], ["C", 0.5, 0.8333, 0.364], ["C", 0.5, 0.3333, 0.364], ["C", 0.6667, 0.6667, 0.364], ["C", 0.8333, 0.0, 0.364], ["C", 0.6667, 0.1667, 0.364], ["C", 0.8333, 0.5, 0.364], ["C", 0.0, 0.8333, 0.364], ["C", 0.0, 0.3333, 0.364], ["H", 0.1667, 0.6667, 0.3407], ["H", 0.3333, 0.0, 0.3407], ["H", 0.1667, 0.1667, 0.3407], ["H", 0.3333, 0.5, 0.3407], ["H", 0.5, 0.8333, 0.3407], ["H", 0.5, 0.3333, 0.3407], ["H", 0.6667, 0.6667, 0.3407], ["H", 0.8333, 0.0, 0.3407], ["H", 0.6667, 0.1667, 0.3407], ["H", 0.8333, 0.5, 0.3407], ["H", 0.0, 0.8333, 0.3407], ["H", 0.0, 0.3333, 0.3407], ["Si", 0.0059, 0.5027, 0.0002], ["Si", 0.1661, 0.8342, 0.0028], ["Si", 0.004, 0.007, 0.9999], ["Si", 0.1683, 0.3358, 0.9988], ["Si", 0.3303, 0.6668, 0.9999], ["Si", 0.3338, 0.1672, 0.9993], ["Si", 0.5055, 0.5029, 0.9979], ["Si", 0.6684, 0.8327, 0.9994], ["Si", 0.5015, 0.0012, 0.0008], ["Si", 0.6664, 0.3325, 0.9991], ["Si", 0.8409, 0.6723, 0.0019], ["Si", 0.8317, 0.1668, 0.9995], ["C", 0.1673, 0.6681, 0.0152], ["C", 0.3342, 0.0004, 0.0141], ["C", 0.1687, 0.1699, 0.0135], ["C", 0.3367, 0.5022, 0.0123], ["C", 0.5007, 0.8322, 0.013], ["C", 0.501, 0.3351, 0.0131], ["C", 0.6712, 0.6684, 0.0134], ["C", 0.8346, 0.0012, 0.0131], ["C", 0.668, 0.1678, 0.0142], ["C", 0.8364, 0.5016, 0.0125], ["C", 0.0022, 0.8397, 0.015], ["C", 0.9999, 0.3335, 0.0133], ["Si", 0.1669, 0.6666, 0.0556], ["Si", 0.3339, 0.0005, 0.0551], ["Si", 0.1671, 0.1675, 0.0546], ["Si", 0.3341, 0.5001, 0.0541], ["Si", 0.5001, 0.8329, 0.0546], ["Si", 0.4999, 0.3338, 0.0543], ["Si", 0.6671, 0.6668, 0.0547], ["Si", 0.8336, 0.0003, 0.0546], ["Si", 0.667, 0.1671, 0.0549], ["Si", 0.8336, 0.4997, 0.0546], ["Si", 0.0002, 0.835, 0.0557], ["Si", 0.9998, 0.3332, 0.0545], ["C", 0.1667, 0.5, 0.0685], ["C", 0.3333, 0.8333, 0.0685], ["C", 0.1667, 1.0, 0.0685], ["C", 0.3333, 0.3333, 0.0685], ["C", 0.5, 0.6667, 0.0685], ["C", 0.5, 0.1667, 0.0685], ["C", 0.6667, 0.5, 0.0685], ["C", 0.8333, 0.8333, 0.0685], ["C", 0.6667, 1.0, 0.0685], ["C", 0.8333, 0.3333, 0.0685], ["C", 0.0, 0.6667, 0.0685], ["C", 0.0, 0.1667, 0.0685], ["Si", 0.1667, 0.5, 0.1098], ["Si", 0.3333, 0.8333, 0.1098], ["Si", 0.1667, 1.0, 0.1098], ["Si", 0.3333, 0.3333, 0.1098], ["Si", 0.5, 0.6667, 0.1098], ["Si", 0.5, 0.1667, 0.1098], ["Si", 0.6667, 0.5, 0.1098], ["Si", 0.8333, 0.8333, 0.1098], ["Si", 0.6667, 1.0, 0.1098], ["Si", 0.8333, 0.3333, 0.1098], ["Si", 0.0, 0.6667, 0.1098], ["Si", 0.0, 0.1667, 0.1098], ["C", 0.1667, 0.6667, 0.1235], ["C", 0.3333, 0.0, 0.1235], ["C", 0.1667, 0.1667, 0.1235], ["C", 0.3333, 0.5, 0.1235], ["C", 0.5, 0.8333, 0.1235], ["C", 0.5, 0.3333, 0.1235], ["C", 0.6667, 0.6667, 0.1235], ["C", 0.8333, 0.0, 0.1235], ["C", 0.6667, 0.1667, 0.1235], ["C", 0.8333, 0.5, 0.1235], ["C", 0.0, 0.8333, 0.1235], ["C", 0.0, 0.3333, 0.1235], ["Si", 0.1667, 0.6667, 0.1646], ["Si", 0.3333, 0.0, 0.1646], ["Si", 0.1667, 0.1667, 0.1646], ["Si", 0.3333, 0.5, 0.1646], ["Si", 0.5, 0.8333, 0.1646], ["Si", 0.5, 0.3333, 0.1646], ["Si", 0.6667, 0.6667, 0.1646], ["Si", 0.8333, 0.0, 0.1646], ["Si", 0.6667, 0.1667, 0.1646], ["Si", 0.8333, 0.5, 0.1646], ["Si", 0.0, 0.8333, 0.1646], ["Si", 0.0, 0.3333, 0.1646], ["C", 1.0, 0.5, 0.1782], ["C", 0.1667, 0.8333, 0.1782], ["C", 0.0, 0.0, 0.1782], ["C", 0.1667, 0.3333, 0.1782], ["C", 0.3333, 0.6667, 0.1782], ["C", 0.3333, 0.1667, 0.1782], ["C", 0.5, 0.5, 0.1782], ["C", 0.6667, 0.8333, 0.1782], ["C", 0.5, 1.0, 0.1782], ["C", 0.6667, 0.3333, 0.1782], ["C", 0.8333, 0.6667, 0.1782], ["C", 0.8333, 0.1667, 0.1782], ["Si", 1.0, 0.5, 0.2195], ["Si", 0.1667, 0.8333, 0.2195], ["Si", 0.0, 0.0, 0.2195], ["Si", 0.1667, 0.3333, 0.2195], ["Si", 0.3333, 0.6667, 0.2195], ["Si", 0.3333, 0.1667, 0.2195], ["Si", 0.5, 0.5, 0.2195], ["Si", 0.6667, 0.8333, 0.2195], ["Si", 0.5, 1.0, 0.2195], ["Si", 0.6667, 0.3333, 0.2195], ["Si", 0.8333, 0.6667, 0.2195], ["Si", 0.8333, 0.1667, 0.2195], ["C", 0.1667, 0.6667, 0.2333], ["C", 0.3333, 0.0, 0.2333], ["C", 0.1667, 0.1667, 0.2333], ["C", 0.3333, 0.5, 0.2333], ["C", 0.5, 0.8333, 0.2333], ["C", 0.5, 0.3333, 0.2333], ["C", 0.6667, 0.6667, 0.2333], ["C", 0.8333, 0.0, 0.2333], ["C", 0.6667, 0.1667, 0.2333], ["C", 0.8333, 0.5, 0.2333], ["C", 0.0, 0.8333, 0.2333], ["C", 0.0, 0.3333, 0.2333], ["H", 0.1667, 0.6667, 0.2566], ["H", 0.3333, 0.0, 0.2566], ["H", 0.1667, 0.1667, 0.2566], ["H", 0.3333, 0.5, 0.2566], ["H", 0.5, 0.8333, 0.2566], ["H", 0.5, 0.3333, 0.2566], ["H", 0.6667, 0.6667, 0.2566], ["H", 0.8333, 0.0, 0.2566], ["H", 0.6667, 0.1667, 0.2566], ["H", 0.8333, 0.5, 0.2566], ["H", 0.0, 0.8333, 0.2566], ["H", 0.0, 0.3333, 0.2566], ["O", 0.2818, 0.3409, 0.8042], ["O", 0.9813, 0.4786, 0.6325], ["Sc", 0.8989, 0.1962, 0.8695], ["O", 0.0953, 0.2409, 0.853], ["O", 0.9067, 0.4412, 0.6893], ["Sc", 0.8254, 0.4498, 0.8402], ["B", 0.2822, 0.8735, 0.7597], ["O", 0.0066, 0.6165, 0.8661], ["O", 0.7736, 0.5895, 0.7558], ["O", 0.937, 0.3558, 0.8383], ["Sc", 0.9655, 0.5178, 0.9058], ["O", 0.3339, 0.3653, 0.6829], ["O", 0.6062, 0.6158, 0.7837], ["O", 0.6144, 0.1293, 0.7307], ["Sc", 0.7943, 0.2728, 0.6611], ["Sc", 0.6879, 0.6631, 0.9374], ["B", 0.3116, 0.6906, 0.7833], ["B", 0.819, 0.5019, 0.6875], ["O", 0.8245, 0.1527, 0.9634], ["O", 0.1753, 0.3613, 0.632], ["O", 0.3278, 0.6809, 0.6331], ["O", 0.709, 0.8036, 0.9057], ["O", 0.3008, 0.8154, 0.7868], ["O", 0.3319, 0.1549, 0.9644], ["O", 0.717, 0.3436, 0.7608], ["O", 0.9154, 0.9031, 0.784], ["B", 0.1691, 0.6132, 0.9501], ["O", 0.5183, 0.71, 0.6745], ["Sc", 0.6502, 0.9846, 0.938], ["O", 0.9524, 0.2579, 0.7324], ["O", 0.2623, 0.8125, 0.6765], ["O", 0.7552, 0.7503, 0.6725], ["Sc", 0.089, 0.6006, 0.6657], ["O", 0.9927, 0.2898, 0.7824], ["B", 0.2076, 0.891, 0.6624], ["O", 0.9879, 0.0409, 0.6335], ["Sc", 0.4763, 0.8744, 0.6613], ["O", 0.661, 0.3211, 0.964], ["O", 0.6574, 0.8346, 0.6338], ["Sc", 0.4796, 0.3196, 0.6642], ["O", 0.378, 0.6774, 0.7583], ["B", 0.0497, 0.3113, 0.7545], ["O", 0.9075, 0.6506, 0.679], ["Sc", 0.4901, 0.2287, 0.7414], ["B", 0.8423, 0.9453, 0.7693], ["B", 0.3229, 0.2378, 0.8046], ["O", 0.6941, 0.0959, 0.8514], ["O", 0.0219, 0.8631, 0.9278], ["O", 0.1569, 0.6449, 0.9226], ["O", 0.4925, 0.895, 0.7087], ["Sc", 0.0034, 0.2249, 0.9356], ["O", 0.6457, 0.0876, 0.6803], ["O", 0.8447, 0.1594, 0.6301], ["Sc", 0.1158, 0.3756, 0.8191], ["Sc", 0.1343, 0.2825, 0.7027], ["O", 0.8733, 0.7019, 0.9649], ["O", 0.3964, 0.161, 0.7011], ["O", 0.3001, 0.664, 0.9645], ["B", 0.6271, 0.5523, 0.7591], ["O", 0.8962, 0.9709, 0.8705], ["O", 0.1147, 0.872, 0.8549], ["O", 0.6381, 0.0909, 0.7989], ["O", 0.4956, 0.0041, 0.6309], ["B", 0.013, 0.7911, 0.9534], ["Sc", 0.5349, 0.1454, 0.8749], ["B", 0.8069, 0.9338, 0.8942], ["Sc", 0.1184, 0.0809, 0.8677], ["O", 0.1612, 0.1204, 0.7149], ["O", 0.5087, 0.0077, 0.9654], ["O", 0.8733, 0.6933, 0.8399], ["O", 0.7648, 0.9821, 0.7558], ["O", 0.84, 0.6775, 0.6318], ["O", 0.4311, 0.2525, 0.7856], ["Sc", 0.3727, 0.4878, 0.7716], ["Sc", 0.3382, 0.5116, 0.6567], ["O", 0.6693, 0.3232, 0.634], ["O", 0.8525, 0.5267, 0.797], ["O", 0.2628, 0.5775, 0.802], ["O", 0.2084, 0.5396, 0.6892], ["O", 0.6701, 0.8294, 0.9635], ["Sc", 0.3162, 0.7116, 0.7178], ["B", 0.2679, 0.9553, 0.8608], ["O", 0.2675, 0.1226, 0.8231], ["O", 0.6752, 0.4255, 0.6881], ["O", 0.5141, 0.4533, 0.7438], ["O", 0.7638, 0.5399, 0.9146], ["B", 0.9453, 0.131, 0.6462], ["O", 0.1369, 0.8219, 0.9671], ["Sc", 0.4957, 0.1766, 0.9409], ["O", 0.5016, 0.496, 0.6338], ["B", 0.6614, 0.1447, 0.8266], ["O", 0.0103, 0.0197, 0.9632], ["O", 0.0955, 0.1089, 0.9151], ["O", 0.5572, 0.0657, 0.9114], ["B", 0.0006, 0.7299, 0.8543], ["O", 0.7504, 0.3676, 0.8814], ["O", 0.9821, 0.3415, 0.9042], ["B", 0.8349, 0.698, 0.6605], ["Sc", 0.4133, 0.0609, 0.8045], ["O", 0.3008, 0.0614, 0.8808], ["O", 0.8194, 0.0574, 0.9085], ["O", 0.6134, 0.2458, 0.8317], ["B", 0.6435, 0.7575, 0.6597], ["O", 0.1937, 0.3772, 0.747], ["O", 0.5357, 0.3117, 0.9046], ["O", 0.1541, 0.8364, 0.6346], ["O", 0.0331, 0.5211, 0.9644], ["B", 0.5861, 0.0403, 0.7073], ["B", 0.2451, 0.0878, 0.6984], ["B", 0.7858, 0.4778, 0.7707], ["O", 0.205, 0.7828, 0.7383], ["B", 0.053, 0.0029, 0.935], ["O", 0.5326, 0.5236, 0.9629], ["B", 0.6782, 0.4105, 0.901], ["Sc", 0.8138, 0.7004, 0.7993], ["O", 0.966, 0.189, 0.6728], ["Sc", 0.7728, 0.181, 0.7607], ["O", 0.1556, 0.3334, 0.9639], ["O", 0.3512, 0.0203, 0.7605], ["O", 0.3767, 0.9565, 0.8456], ["O", 0.3528, 0.1834, 0.6335], ["O", 0.1816, 0.986, 0.6761]]}, "structure_after_r2scan": {"lattice_angstrom": [[9.228, 5.328, 0.0], [-9.228, 5.328, 0.0], [0.0, 0.0, 45.88]], "sites_fractional": [["Si", 0.9946, 0.4935, 0.5968], ["Si", 0.1646, 0.8347, 0.5982], ["Si", 0.9986, 0.0067, 0.5978], ["Si", 0.1679, 0.3366, 0.5972], ["Si", 0.3301, 0.6672, 0.5972], ["Si", 0.3343, 0.1672, 0.5986], ["Si", 0.4994, 0.4956, 0.598], ["Si", 0.6632, 0.8303, 0.5972], ["Si", 0.4975, 0.9992, 0.5965], ["Si", 0.6651, 0.3295, 0.5985], ["Si", 0.8332, 0.6663, 0.5967], ["Si", 0.833, 0.1633, 0.594], ["C", 0.1621, 0.6656, 0.5845], ["C", 0.3303, 0.9988, 0.5839], ["C", 0.1673, 0.1681, 0.5842], ["C", 0.3354, 0.5024, 0.5837], ["C", 0.4986, 0.8322, 0.5835], ["C", 0.5008, 0.3319, 0.5839], ["C", 0.6654, 0.6649, 0.5844], ["C", 0.8294, 0.9951, 0.5828], ["C", 0.6663, 0.1656, 0.5834], ["C", 0.8305, 0.4983, 0.5839], ["C", 0.9992, 0.837, 0.585], ["C", 0.9993, 0.3315, 0.5824], ["Si", 0.1657, 0.6665, 0.5428], ["Si", 0.3323, 0.9996, 0.5427], ["Si", 0.167, 0.1669, 0.5429], ["Si", 0.334, 0.5004, 0.5427], ["Si", 0.4998, 0.8328, 0.5424], ["Si", 0.5002, 0.3331, 0.5428], ["Si", 0.666, 0.666, 0.5427], ["Si", 0.8324, 0.9985, 0.542], ["Si", 0.6664, 0.1668, 0.5423], ["Si", 0.8323, 0.4992, 0.5426], ["Si", 0.0003, 0.8346, 0.5429], ["Si", 0.0003, 0.3333, 0.5419], ["C", 0.1667, 0.5, 0.5288], ["C", 0.3333, 0.8333, 0.5288], ["C", 0.1667, 1.0, 0.5288], ["C", 0.3333, 0.3333, 0.5288], ["C", 0.5, 0.6667, 0.5288], ["C", 0.5, 0.1667, 0.5288], ["C", 0.6667, 0.5, 0.5288], ["C", 0.8333, 0.8333, 0.5288], ["C", 0.6667, 1.0, 0.5288], ["C", 0.8333, 0.3333, 0.5288], ["C", 0.0, 0.6667, 0.5288], ["C", 0.0, 0.1667, 0.5288], ["Si", 0.1667, 0.5, 0.4875], ["Si", 0.3333, 0.8333, 0.4875], ["Si", 0.1667, 1.0, 0.4875], ["Si", 0.3333, 0.3333, 0.4875], ["Si", 0.5, 0.6667, 0.4875], ["Si", 0.5, 0.1667, 0.4875], ["Si", 0.6667, 0.5, 0.4875], ["Si", 0.8333, 0.8333, 0.4875], ["Si", 0.6667, 1.0, 0.4875], ["Si", 0.8333, 0.3333, 0.4875], ["Si", 0.0, 0.6667, 0.4875], ["Si", 0.0, 0.1667, 0.4875], ["C", 0.1667, 0.6667, 0.4738], ["C", 0.3333, 0.0, 0.4738], ["C", 0.1667, 0.1667, 0.4738], ["C", 0.3333, 0.5, 0.4738], ["C", 0.5, 0.8333, 0.4738], ["C", 0.5, 0.3333, 0.4738], ["C", 0.6667, 0.6667, 0.4738], ["C", 0.8333, 0.0, 0.4738], ["C", 0.6667, 0.1667, 0.4738], ["C", 0.8333, 0.5, 0.4738], ["C", 0.0, 0.8333, 0.4738], ["C", 0.0, 0.3333, 0.4738], ["Si", 0.1667, 0.6667, 0.4327], ["Si", 0.3333, 0.0, 0.4327], ["Si", 0.1667, 0.1667, 0.4327], ["Si", 0.3333, 0.5, 0.4327], ["Si", 0.5, 0.8333, 0.4327], ["Si", 0.5, 0.3333, 0.4327], ["Si", 0.6667, 0.6667, 0.4327], ["Si", 0.8333, 0.0, 0.4327], ["Si", 0.6667, 0.1667, 0.4327], ["Si", 0.8333, 0.5, 0.4327], ["Si", 0.0, 0.8333, 0.4327], ["Si", 0.0, 0.3333, 0.4327], ["C", 1.0, 0.5, 0.4191], ["C", 0.1667, 0.8333, 0.4191], ["C", 0.0, 0.0, 0.4191], ["C", 0.1667, 0.3333, 0.4191], ["C", 0.3333, 0.6667, 0.4191], ["C", 0.3333, 0.1667, 0.4191], ["C", 0.5, 0.5, 0.4191], ["C", 0.6667, 0.8333, 0.4191], ["C", 0.5, 1.0, 0.4191], ["C", 0.6667, 0.3333, 0.4191], ["C", 0.8333, 0.6667, 0.4191], ["C", 0.8333, 0.1667, 0.4191], ["Si", 1.0, 0.5, 0.3778], ["Si", 0.1667, 0.8333, 0.3778], ["Si", 0.0, 0.0, 0.3778], ["Si", 0.1667, 0.3333, 0.3778], ["Si", 0.3333, 0.6667, 0.3778], ["Si", 0.3333, 0.1667, 0.3778], ["Si", 0.5, 0.5, 0.3778], ["Si", 0.6667, 0.8333, 0.3778], ["Si", 0.5, 1.0, 0.3778], ["Si", 0.6667, 0.3333, 0.3778], ["Si", 0.8333, 0.6667, 0.3778], ["Si", 0.8333, 0.1667, 0.3778], ["C", 0.1667, 0.6667, 0.364], ["C", 0.3333, 0.0, 0.364], ["C", 0.1667, 0.1667, 0.364], ["C", 0.3333, 0.5, 0.364], ["C", 0.5, 0.8333, 0.364], ["C", 0.5, 0.3333, 0.364], ["C", 0.6667, 0.6667, 0.364], ["C", 0.8333, 0.0, 0.364], ["C", 0.6667, 0.1667, 0.364], ["C", 0.8333, 0.5, 0.364], ["C", 0.0, 0.8333, 0.364], ["C", 0.0, 0.3333, 0.364], ["H", 0.1667, 0.6667, 0.3407], ["H", 0.3333, 0.0, 0.3407], ["H", 0.1667, 0.1667, 0.3407], ["H", 0.3333, 0.5, 0.3407], ["H", 0.5, 0.8333, 0.3407], ["H", 0.5, 0.3333, 0.3407], ["H", 0.6667, 0.6667, 0.3407], ["H", 0.8333, 0.0, 0.3407], ["H", 0.6667, 0.1667, 0.3407], ["H", 0.8333, 0.5, 0.3407], ["H", 0.0, 0.8333, 0.3407], ["H", 0.0, 0.3333, 0.3407], ["Si", 0.0047, 0.5014, 0.0001], ["Si", 0.1651, 0.8324, 0.0028], ["Si", 0.0034, 0.0057, 0.0001], ["Si", 0.1681, 0.3348, 0.9992], ["Si", 0.3295, 0.6655, 0.0001], ["Si", 0.333, 0.1656, 0.9994], ["Si", 0.504, 0.5009, 0.9982], ["Si", 0.6674, 0.831, 0.9995], ["Si", 0.5004, 0.9996, 0.0008], ["Si", 0.6651, 0.3307, 0.9991], ["Si", 0.8393, 0.6704, 0.0021], ["Si", 0.831, 0.1654, 0.9998], ["C", 0.1663, 0.6668, 0.0151], ["C", 0.3332, 0.9988, 0.014], ["C", 0.1683, 0.1687, 0.0135], ["C", 0.336, 0.5013, 0.0125], ["C", 0.4999, 0.8311, 0.013], ["C", 0.5002, 0.3336, 0.0131], ["C", 0.6701, 0.667, 0.0134], ["C", 0.8339, 0.9997, 0.013], ["C", 0.6672, 0.1666, 0.0141], ["C", 0.8354, 0.5001, 0.0123], ["C", 0.0014, 0.8384, 0.0149], ["C", 0.9993, 0.3327, 0.0132], ["Si", 0.1667, 0.6664, 0.0555], ["Si", 0.3335, 0.9999, 0.055], ["Si", 0.1671, 0.1672, 0.0547], ["Si", 0.334, 0.4999, 0.0542], ["Si", 0.4999, 0.8326, 0.0546], ["Si", 0.4997, 0.3334, 0.0543], ["Si", 0.667, 0.6665, 0.0548], ["Si", 0.8334, 0.9999, 0.0546], ["Si", 0.6668, 0.1668, 0.0549], ["Si", 0.8334, 0.4993, 0.0545], ["Si", 0.0, 0.8349, 0.0556], ["Si", 0.9995, 0.333, 0.0545], ["C", 0.1667, 0.5, 0.0685], ["C", 0.3333, 0.8333, 0.0685], ["C", 0.1667, 1.0, 0.0685], ["C", 0.3333, 0.3333, 0.0685], ["C", 0.5, 0.6667, 0.0685], ["C", 0.5, 0.1667, 0.0685], ["C", 0.6667, 0.5, 0.0685], ["C", 0.8333, 0.8333, 0.0685], ["C", 0.6667, 1.0, 0.0685], ["C", 0.8333, 0.3333, 0.0685], ["C", 0.0, 0.6667, 0.0685], ["C", 0.0, 0.1667, 0.0685], ["Si", 0.1667, 0.5, 0.1098], ["Si", 0.3333, 0.8333, 0.1098], ["Si", 0.1667, 1.0, 0.1098], ["Si", 0.3333, 0.3333, 0.1098], ["Si", 0.5, 0.6667, 0.1098], ["Si", 0.5, 0.1667, 0.1098], ["Si", 0.6667, 0.5, 0.1098], ["Si", 0.8333, 0.8333, 0.1098], ["Si", 0.6667, 1.0, 0.1098], ["Si", 0.8333, 0.3333, 0.1098], ["Si", 0.0, 0.6667, 0.1098], ["Si", 0.0, 0.1667, 0.1098], ["C", 0.1667, 0.6667, 0.1235], ["C", 0.3333, 0.0, 0.1235], ["C", 0.1667, 0.1667, 0.1235], ["C", 0.3333, 0.5, 0.1235], ["C", 0.5, 0.8333, 0.1235], ["C", 0.5, 0.3333, 0.1235], ["C", 0.6667, 0.6667, 0.1235], ["C", 0.8333, 0.0, 0.1235], ["C", 0.6667, 0.1667, 0.1235], ["C", 0.8333, 0.5, 0.1235], ["C", 0.0, 0.8333, 0.1235], ["C", 0.0, 0.3333, 0.1235], ["Si", 0.1667, 0.6667, 0.1646], ["Si", 0.3333, 0.0, 0.1646], ["Si", 0.1667, 0.1667, 0.1646], ["Si", 0.3333, 0.5, 0.1646], ["Si", 0.5, 0.8333, 0.1646], ["Si", 0.5, 0.3333, 0.1646], ["Si", 0.6667, 0.6667, 0.1646], ["Si", 0.8333, 0.0, 0.1646], ["Si", 0.6667, 0.1667, 0.1646], ["Si", 0.8333, 0.5, 0.1646], ["Si", 0.0, 0.8333, 0.1646], ["Si", 0.0, 0.3333, 0.1646], ["C", 1.0, 0.5, 0.1782], ["C", 0.1667, 0.8333, 0.1782], ["C", 0.0, 0.0, 0.1782], ["C", 0.1667, 0.3333, 0.1782], ["C", 0.3333, 0.6667, 0.1782], ["C", 0.3333, 0.1667, 0.1782], ["C", 0.5, 0.5, 0.1782], ["C", 0.6667, 0.8333, 0.1782], ["C", 0.5, 1.0, 0.1782], ["C", 0.6667, 0.3333, 0.1782], ["C", 0.8333, 0.6667, 0.1782], ["C", 0.8333, 0.1667, 0.1782], ["Si", 1.0, 0.5, 0.2195], ["Si", 0.1667, 0.8333, 0.2195], ["Si", 0.0, 0.0, 0.2195], ["Si", 0.1667, 0.3333, 0.2195], ["Si", 0.3333, 0.6667, 0.2195], ["Si", 0.3333, 0.1667, 0.2195], ["Si", 0.5, 0.5, 0.2195], ["Si", 0.6667, 0.8333, 0.2195], ["Si", 0.5, 1.0, 0.2195], ["Si", 0.6667, 0.3333, 0.2195], ["Si", 0.8333, 0.6667, 0.2195], ["Si", 0.8333, 0.1667, 0.2195], ["C", 0.1667, 0.6667, 0.2333], ["C", 0.3333, 0.0, 0.2333], ["C", 0.1667, 0.1667, 0.2333], ["C", 0.3333, 0.5, 0.2333], ["C", 0.5, 0.8333, 0.2333], ["C", 0.5, 0.3333, 0.2333], ["C", 0.6667, 0.6667, 0.2333], ["C", 0.8333, 0.0, 0.2333], ["C", 0.6667, 0.1667, 0.2333], ["C", 0.8333, 0.5, 0.2333], ["C", 0.0, 0.8333, 0.2333], ["C", 0.0, 0.3333, 0.2333], ["H", 0.1667, 0.6667, 0.2566], ["H", 0.3333, 0.0, 0.2566], ["H", 0.1667, 0.1667, 0.2566], ["H", 0.3333, 0.5, 0.2566], ["H", 0.5, 0.8333, 0.2566], ["H", 0.5, 0.3333, 0.2566], ["H", 0.6667, 0.6667, 0.2566], ["H", 0.8333, 0.0, 0.2566], ["H", 0.6667, 0.1667, 0.2566], ["H", 0.8333, 0.5, 0.2566], ["H", 0.0, 0.8333, 0.2566], ["H", 0.0, 0.3333, 0.2566], ["O", 0.2913, 0.334, 0.8047], ["O", 0.9784, 0.4706, 0.6322], ["Sc", 0.9046, 0.1869, 0.8709], ["O", 0.1, 0.2296, 0.854], ["O", 0.8963, 0.4212, 0.6894], ["Sc", 0.834, 0.4422, 0.8408], ["B", 0.2755, 0.8609, 0.7613], ["O", 0.0062, 0.6079, 0.8676], ["O", 0.7715, 0.5697, 0.7557], ["O", 0.9453, 0.3487, 0.8395], ["Sc", 0.9645, 0.5092, 0.9078], ["O", 0.3269, 0.3515, 0.6828], ["O", 0.6105, 0.6084, 0.783], ["O", 0.6105, 0.1075, 0.7316], ["Sc", 0.783, 0.254, 0.661], ["Sc", 0.684, 0.657, 0.9378], ["B", 0.305, 0.6776, 0.7844], ["B", 0.8085, 0.4823, 0.6883], ["O", 0.8244, 0.1517, 0.9636], ["O", 0.1712, 0.3526, 0.632], ["O", 0.3261, 0.6724, 0.6331], ["O", 0.7071, 0.7915, 0.9048], ["O", 0.2923, 0.8009, 0.7883], ["O", 0.3304, 0.1522, 0.9644], ["O", 0.7177, 0.3253, 0.7607], ["O", 0.9273, 0.8832, 0.779], ["B", 0.1704, 0.6117, 0.9502], ["O", 0.5137, 0.6976, 0.6742], ["Sc", 0.6523, 0.9841, 0.9389], ["O", 0.9526, 0.2486, 0.7336], ["O", 0.2491, 0.7938, 0.6771], ["O", 0.7493, 0.7357, 0.6722], ["Sc", 0.0777, 0.5827, 0.666], ["O", 0.994, 0.2712, 0.7837], ["B", 0.2002, 0.8771, 0.6628], ["O", 0.9875, 0.0346, 0.6334], ["Sc", 0.4679, 0.8587, 0.6607], ["O", 0.6586, 0.3183, 0.9639], ["O", 0.6545, 0.8265, 0.634], ["Sc", 0.4734, 0.3077, 0.6638], ["O", 0.3676, 0.6651, 0.7588], ["B", 0.0504, 0.2977, 0.7558], ["O", 0.8963, 0.6309, 0.6797], ["Sc", 0.491, 0.214, 0.7413], ["B", 0.855, 0.9292, 0.7652], ["B", 0.3321, 0.2305, 0.8051], ["O", 0.7019, 0.0891, 0.8524], ["O", 0.0209, 0.8612, 0.9281], ["O", 0.1598, 0.6404, 0.9222], ["O", 0.4806, 0.8762, 0.7087], ["Sc", 0.0053, 0.2189, 0.9369], ["O", 0.641, 0.0687, 0.6811], ["O", 0.8444, 0.1533, 0.6302], ["Sc", 0.1202, 0.3613, 0.8201], ["Sc", 0.1304, 0.2709, 0.7031], ["O", 0.8701, 0.6995, 0.9649], ["O", 0.3905, 0.1474, 0.702], ["O", 0.3001, 0.6624, 0.9647], ["B", 0.6265, 0.5382, 0.7589], ["O", 0.9014, 0.9625, 0.8716], ["O", 0.1235, 0.8636, 0.8563], ["O", 0.6434, 0.0771, 0.7999], ["O", 0.4938, 0.9966, 0.6315], ["B", 0.01, 0.7883, 0.9536], ["Sc", 0.542, 0.1442, 0.8755], ["B", 0.808, 0.9229, 0.8948], ["Sc", 0.1234, 0.0718, 0.8696], ["O", 0.1552, 0.1077, 0.7157], ["O", 0.5075, 0.0053, 0.9653], ["O", 0.8879, 0.6906, 0.838], ["O", 0.7735, 0.9676, 0.7539], ["O", 0.8422, 0.6674, 0.6321], ["O", 0.4388, 0.2425, 0.7862], ["Sc", 0.3743, 0.4811, 0.7719], ["Sc", 0.3332, 0.5003, 0.6566], ["O", 0.6661, 0.3156, 0.6343], ["O", 0.8532, 0.5095, 0.7967], ["O", 0.2621, 0.5656, 0.8033], ["O", 0.2004, 0.5244, 0.6899], ["O", 0.6686, 0.826, 0.9635], ["Sc", 0.3013, 0.6979, 0.718], ["B", 0.2756, 0.9484, 0.862], ["O", 0.2765, 0.1161, 0.8239], ["O", 0.665, 0.4056, 0.6899], ["O", 0.5115, 0.4392, 0.7442], ["O", 0.7659, 0.5354, 0.9154], ["B", 0.9445, 0.1234, 0.6462], ["O", 0.1338, 0.8174, 0.9671], ["Sc", 0.494, 0.1728, 0.9412], ["O", 0.4987, 0.4882, 0.634], ["B", 0.6687, 0.1349, 0.8274], ["O", 0.0102, 0.0197, 0.9631], ["O", 0.1024, 0.1081, 0.9155], ["O", 0.5676, 0.0693, 0.9117], ["B", 0.008, 0.7228, 0.8546], ["O", 0.7514, 0.3639, 0.8816], ["O", 0.9802, 0.3327, 0.905], ["B", 0.8291, 0.6827, 0.6606], ["Sc", 0.4198, 0.0522, 0.8055], ["O", 0.3077, 0.0547, 0.8821], ["O", 0.8224, 0.0461, 0.9097], ["O", 0.6208, 0.2361, 0.8316], ["B", 0.6389, 0.7459, 0.6594], ["O", 0.1941, 0.3649, 0.7481], ["O", 0.5373, 0.3092, 0.9047], ["O", 0.1546, 0.8309, 0.6345], ["O", 0.0326, 0.5203, 0.964], ["B", 0.5797, 0.0198, 0.7078], ["B", 0.2388, 0.074, 0.6994], ["B", 0.7851, 0.4589, 0.7707], ["O", 0.1946, 0.7707, 0.7402], ["B", 0.0557, 0.0012, 0.9355], ["O", 0.5295, 0.519, 0.9631], ["B", 0.68, 0.4077, 0.9014], ["Sc", 0.8211, 0.6879, 0.7977], ["O", 0.9631, 0.1781, 0.6732], ["Sc", 0.7721, 0.1616, 0.761], ["O", 0.1574, 0.3334, 0.9642], ["O", 0.351, 0.0078, 0.7618], ["O", 0.3847, 0.9515, 0.8466], ["O", 0.3478, 0.1743, 0.6335], ["O", 0.1765, 0.9726, 0.6771]]}, "definitions": "The barrier for holes is the channel's valence edge less the insulator's, and that for electrons is the insulator's conduction edge less the channel's. By our own rule, the glass's valence edge passes over one filled level for every 20 anions, which in oxides usually puts it 0.2 to 0.7 eV under the highest, and with nitrogen can put it further. Its conduction edge passes over up to as many empty levels that are spread over fewer than ten atoms.", "run_times": ["r²SCAN and HSE06 on the channel's crystal (8 atoms): 8 s on 16 vCPUs (Intel Xeon).", "melt, quench and vibrations of the glass with PET-MAD, 6 runs (120 atoms): 2,685 to 4,186 s each on 4 vCPUs (AMD EPYC).", "r²SCAN relaxation of the glass in the DFT code, 6 runs (120 atoms): 204 to 570 s each on 16 vCPUs (AMD EPYC, Intel Xeon).", "levels of the glass in the DFT code, once with HSE06 and twice with dielectric-dependent PBE0, 6 runs (120 atoms): 371 to 1,030 s each on 16 vCPUs (AMD EPYC, Intel Xeon).", "melt and quench of the insulator on the channel with PET-MAD, 10 runs (290 atoms): 714 to 3,155 s each on 16 vCPUs (AMD EPYC, Intel Xeon).", "r²SCAN relaxation of the stack in the DFT code, 10 runs (386 atoms): 198 to 707 s each on 16 vCPUs (AMD EPYC, Intel Xeon)."]}